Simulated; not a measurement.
{"material": "amorphous Si₅₈Mg₂₁P₂₁ oxide", "nominal_atomic_percent": {"Mg": 7.25, "O": 65.46, "P": 7.25, "Si": 20.03}, "how_its_cells_were_made": "The learned potential PET-MAD-S 1.6 cooled 6 melts of about 101 atoms (starting temperature 3800 to 4300 K) at 83 to 95 K/ps, with its pressure corrected to DFT's, to 45% of their starting temperature, and then to 300 K in a few ps. VASP, in r²SCAN+rVV10 without spin, then relaxed each glass's atoms and volume at 0 K. Springs kept the hot anions from pairing. So fast a quench leaves more disorder than a real glass has, and the composition may really crystallise or unmix.", "cells": 6, "density": {"method": "The volume that VASP's r²SCAN+rVV10 gave after the learned potential's quench.", "known_error": "It was 4% from the measured density (root mean square) in 45 oxide glasses and dense films.", "g_per_cm3": 2.47}, "thermal_conductivity": {"method": "Calculated by the harmonic theory of Allen and Feldman, in r²SCAN+rVV10 without spin, by our plane-wave PAW DFT code. That relaxed each cell's atoms again at its volume, to 0.003 eV/Å, and found its force constants by perturbation theory, at 500 eV and Γ. They were interpolated to 4×4×4 wavevectors, with the long-ranged forces of the Born charges. A mode's diffusivity sums its couplings to the others by the heat flux, and we gave that sum's delta function a Gaussian's standard deviation of 1.4 to 1.5 meV, which is four spacings of the lower half of the modes. The modes have Bose–Einstein statistics, and the structure is frozen at every temperature. Anharmonicity, the long free paths of sound waves, any electrons' heat and a film's interfaces are left out.", "known_error": "It usually reads low, and it failed its check on films. For about 55 bulk oxide glasses at room temperature, it gave a median 0.8 of the measured value, and 0.65 to 1.1 for eight in ten. About a quarter of those were measured as diffusivities, which we multiplied by our own heat capacities. For 19 oxide and nitride films the median was 0.8 too, but that range was 0.5 to 1.6, and it predicted the changes between one laboratory's films no better than assuming none. In–Zn and In–Ga–Zn oxides read 0.45 to 0.75, and no oxide of Hf or Zr could be checked. Other temperatures are nearly unchecked, and the cold values can be much lower still, as Si₃N₄'s was at 100 K.", "numerical_tests": "In tests on three to fourteen oxide cells each, other k-points, a higher cutoff or HSE06 moved the value at 300 K by under 2%. Twice the atoms moved Al₂O₃'s by 2%, and SiO₂'s by −1 ± 8%. VASP's force constants, with our own sum, agreed within 3% in two cells.", "at_300_k_w_per_m_k": 0.852, "its_standard_error_over_the_cells": 0.02, "by_cell_at_300_k_w_per_m_k": {"1": 0.905, "2": 0.92, "3": 0.814, "4": 0.775, "5": 0.829, "6": 0.871}, "thermal_diffusivity_at_300_k_mm2_per_s": 0.456, "by_temperature_w_per_m_k": {"100 K": 0.432, "150 K": 0.597, "200 K": 0.71, "250 K": 0.792, "300 K": 0.852, "400 K": 0.935, "500 K": 0.988, "600 K": 1.02}}, "minimum_thermal_conductivity": {"method": "Cahill and Pohl's formula, for comparison, with the speeds of sound from Voigt's averages of VASP's r²SCAN+rVV10 elastic constants. For those a learned potential proposed how the ions follow a strain.", "known_error": "For about 75 oxides and nitrides, the value at 300 K was a median 1.0 times the measured one, and 0.7 to 1.6 for eight in ten. Such cells' Young's moduli average about a fifth under the measured ones, so the speeds are probably a tenth low.", "longitudinal_and_transverse_speeds_km_per_s": [5.69, 3.35], "at_300_k_w_per_m_k": 1.1, "at_high_temperature_w_per_m_k": 1.2}, "thermodynamics": {"method": "Our harmonic sums over the same r²SCAN+rVV10 modes of our DFT code, at constant volume.", "known_error": "They weren't checked against measurements. They leave out anharmonicity, expansion, the glass transition and the configurational entropy.", "heat_capacity_j_per_g_k": {"100 K": 0.275, "150 K": 0.431, "200 K": 0.561, "250 K": 0.668, "300 K": 0.757, "400 K": 0.891, "500 K": 0.982, "600 K": 1.04}, "vibrational_entropy_at_300_k_j_per_k_and_mole_of_atoms": 14.7, "zero_point_energy_mev_per_atom": 101.0}, "vibrations": {"method": "Our sums over the same harmonic r²SCAN+rVV10 modes and Allen–Feldman diffusivities of our DFT code, with the cells pooled. A participation ratio is 1 where all atoms share a mode's energy equally.", "known_error": "They weren't checked against measurements. In four cells of various glasses, VASP's wavenumbers agreed within about 5 cm⁻¹ (root mean square). So small a cell describes the lowest band poorly, and overstates a localised mode's participation ratio.", "columns": ["per cent of the modes", "their mean diffusivity in mm²/s", "per cent of the conductivity at 300 K", "their mean participation ratio at Γ", "per cent of the infrared intensity at Γ, by the Born charges of every cell"], "by_wavenumber_per_cm": {"0 to 100": [6.2, 0.868, 19.0, 0.47, 0.1], "100 to 200": [12.4, 0.653, 27.9, 0.48, 1.0], "200 to 300": [12.4, 0.497, 19.7, 0.44, 2.3], "300 to 400": [12.9, 0.397, 14.7, 0.45, 5.0], "400 to 500": [11.9, 0.296, 8.8, 0.44, 11.2], "500 to 600": [8.0, 0.233, 3.9, 0.37, 5.2], "600 to 700": [5.1, 0.221, 1.9, 0.32, 3.1], "700 to 800": [5.7, 0.209, 1.6, 0.27, 4.3], "800 to 900": [4.0, 0.121, 0.5, 0.16, 4.3], "900 to 1000": [3.4, 0.088, 0.2, 0.09, 13.4], "1000 to 1100": [7.4, 0.173, 0.8, 0.17, 28.0], "1100 to 1200": [6.7, 0.228, 0.7, 0.2, 14.3], "1200 to 1300": [3.5, 0.206, 0.2, 0.1, 6.9], "1300 to 1400": [0.5, 0.073, 0.0, 0.04, 0.8]}}, "dielectric_response": {"method": "Perturbation theory in r²SCAN+rVV10 by our DFT code, on a shifted 2×2×2 mesh, with the ions' part from the harmonic modes at Γ. One soft mode can dominate that part in a cell, so these are medians over every cell.", "known_error": "These weren't themselves checked against measurements. In 356 oxide cells both constants were a median 2% above those of a method in VASP, whose static constant erred by about 25% against measured oxides. That one was 1.6 to 1.8 times too high for five of nine films with much La or Zr, and only 0.4 to 0.6 of the four highest measured constants, those of Nb₂O₅, SrTa₂O₆, LaLuO₃ and a bismuth borate.", "electronic_dielectric_constant": 2.31, "static_dielectric_constant": 5.03, "mean_born_charges_e": {"Mg": 2.06, "O": -1.6, "P": 3.44, "Si": 3.22}}, "run_times": ["r²SCAN+rVV10 relaxation, perturbation theory with a field and Allen–Feldman sums in our DFT code, 6 runs (97 to 102 atoms): 394 to 535 s each on 16 vCPUs (AMD EPYC)."]}